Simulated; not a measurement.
{"series": "Capture at the (-3/-4) level of Ir on a cation's site, in several hosts", "what_changes": "the host", "about": "These values are gathered from the members' own records, and the series may have further members that aren't given here. A pair of members is compared in the methods that have both. The methods disagree on it if two put it in opposite orders, each by more than any stated margin, and it's otherwise too close to tell if one is within that margin. Signs are counted likewise. A percentage is null where the mean size is within the margin. Agreement between methods doesn't show that they're right.", "quantities": [{"quantity": "the level above the valence band, in eV"}, {"quantity": "the mean of the two charges' relaxation energies, in eV", "methods_and_checks": ["DFT, in supercells of 120 to 224 sites, with the screened hybrid HSE06, r²SCAN with 1/ε∞ of exact exchange (DD-r²SCAN), the middle-range hybrid HISS and plain r²SCAN. Each has its own band edges and its own curves, along the line between the two charges' minima. A small v is a vacancy. These missed their lab check: 20 in HSE06, mostly in GaN, were too large by 0.17 eV on average (53% of their mean), as an offset and not a factor, though changes within a host were good to 28%."], "members": [{"member": "Ir_Al in wurtzite AlN", "note": "Its own record has further notes.", "HSE06": 0.86, "DD-r²SCAN": 0.89, "HISS": 0.83, "r²SCAN": 0.85}, {"member": "Ir_Si in β-Si₃N₄", "note": "Its own record has further notes.", "HSE06": 1.14, "DD-r²SCAN": 1.23, "HISS": 1.26, "r²SCAN": 1.07}, {"member": "Ir_Si in α-quartz SiO₂", "note": "Its own record has further notes.", "HSE06": 1.01, "DD-r²SCAN": 1.08, "HISS": 1.06, "r²SCAN": 1.0}, {"member": "Ir_Al in α-Al₂O₃", "note": "-3 is never the stable charge. Its own record has further notes.", "HSE06": 1.89, "DD-r²SCAN": 2.0, "HISS": 2.02, "r²SCAN": 1.83}], "agreement": {"margin": 0.03, "all methods": {"on_each_member's_sign": {"agree": 4, "disagree": 0}, "on_each_pair's_order": {"agree": 6, "disagree": 0}}, "DD-r²SCAN against HSE06": {"on_each_member's_sign": {"agree": 4, "disagree": 0}, "on_each_pair's_order": {"agree": 6, "disagree": 0}, "mean_difference": 0.075, "mean_absolute_difference_as_percent_of_the_mean_size": 6.1, "mean_absolute_difference_in_changes_between_members_as_percent_of_their_mean_size": 8.1}, "HISS against HSE06": {"on_each_member's_sign": {"agree": 4, "disagree": 0}, "on_each_pair's_order": {"agree": 6, "disagree": 0}, "mean_difference": 0.0675, "mean_absolute_difference_as_percent_of_the_mean_size": 6.7, "mean_absolute_difference_in_changes_between_members_as_percent_of_their_mean_size": 17.1}, "r²SCAN against HSE06": {"on_each_member's_sign": {"agree": 4, "disagree": 0}, "on_each_pair's_order": {"agree": 6, "disagree": 0}, "mean_difference": -0.0375, "mean_absolute_difference_as_percent_of_the_mean_size": 3.1, "mean_absolute_difference_in_changes_between_members_as_percent_of_their_mean_size": 7.1}}}, {"quantity": "the classical barrier to capturing an electron, in eV, where the level is in the gap and the curves give one under 2.5", "methods_and_checks": ["DFT, in supercells of 120 to 224 sites, with the screened hybrid HSE06, r²SCAN with 1/ε∞ of exact exchange (DD-r²SCAN), the middle-range hybrid HISS and plain r²SCAN. Each has its own band edges and its own curves, along the line between the two charges' minima. A small v is a vacancy. These missed their lab check: half of 16 in HSE06 were 0.12 to 2.3 eV where the measured activation energy is under 0.09, so a high one doesn't show that the real capture is slow."], "members": [{"member": "Ir_Al in wurtzite AlN", "note": "Its own record has further notes.", "DD-r²SCAN": 0.05, "HISS": 0.07}, {"member": "Ir_Si in β-Si₃N₄", "note": "Its own record has further notes.", "HSE06": 0.01, "HISS": 0.05, "r²SCAN": 0.01}, {"member": "Ir_Si in α-quartz SiO₂", "note": "Its own record has further notes.", "DD-r²SCAN": 0.01, "HISS": 0.03}, {"member": "Ir_Al in α-Al₂O₃", "note": "-3 is never the stable charge. Its own record has further notes.", "HSE06": 0.02, "HISS": 0.03, "r²SCAN": 0.05}]}]}